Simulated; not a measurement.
{"series": "A free film of monoclinic (P2₁/c) ZrO2 with (-111) faces, 6 layers of cations thick, at its crystal's own lattice, with both faces ended alike, doped with 1 × (1 Al for Zr and 1 interstitial H) in the cell", "what_changes": "the ending", "about": "These values are gathered from the members' own records, and the series may have further members that aren't given here. A pair of members is compared in the methods that have both. The methods disagree on it if two put it in opposite orders, each by more than any stated margin, and it's otherwise too close to tell if one is within that margin. Signs are counted likewise. A percentage is null where the mean size is within the margin. Agreement between methods doesn't show that they're right.", "quantities": [{"quantity": "the segregation energy from the middle to the top layer, in eV for each atom of the first-named dopant", "methods_and_checks": ["Single points, in VASP unless another code is named, on r²SCAN+rVV10 structures that the learned potential PET-MAD searched, at 0 K with static nuclei. One-shot HSE06 is HSE06's energy and levels on r²SCAN+rVV10's orbitals, without self-consistency. Each member is in the lowest form that was found to keep its phase and its dopants' depth, and their sites in those needn't be alike. r²SCAN+rVV10's segregation energies, against 4 estimated from annealed surfaces (Y in ZrO2 and Al2O3, Ca in MgO and Mg in Al2O3): 143% off on average (our mark is 50%), and 3 are too large in size; 4 of 4 have the right sign. This missed our marks. Their trends across dopants, and the solution energies, are unchecked. A search with twice the effort, from another seed, found a lower form, by over 0.05 eV a cell, in 3 of 35 of the dopants' depths that keep their phase. The largest gain was 1.05 eV a cell, or 70% of their mean solution energy."], "members": [{"member": "bare", "r²SCAN+rVV10": -1.223, "r²SCAN": -1.222, "PBEsol": -1.126, "LDA": -1.139, "one-shot HSE06": -1.282}, {"member": "2 × (H2O taken up) on each face", "r²SCAN+rVV10": -0.926, "r²SCAN": -0.907, "PBEsol": -0.91, "LDA": -1.022, "one-shot HSE06": -0.935}], "agreement": {"margin": 0.03, "all methods": {"on_each_member's_sign": {"agree": 2, "disagree": 0}, "on_each_pair's_order": {"agree": 1, "disagree": 0}}, "r²SCAN against r²SCAN+rVV10": {"on_each_member's_sign": {"agree": 2, "disagree": 0}, "on_each_pair's_order": {"agree": 1, "disagree": 0}, "mean_difference": 0.01, "mean_absolute_difference_as_percent_of_the_mean_size": 0.9, "mean_absolute_difference_in_changes_between_members_as_percent_of_their_mean_size": 6.1}, "PBEsol against r²SCAN+rVV10": {"on_each_member's_sign": {"agree": 2, "disagree": 0}, "on_each_pair's_order": {"agree": 1, "disagree": 0}, "mean_difference": 0.0565, "mean_absolute_difference_as_percent_of_the_mean_size": 5.3, "mean_absolute_difference_in_changes_between_members_as_percent_of_their_mean_size": 27.3}, "LDA against r²SCAN+rVV10": {"on_each_member's_sign": {"agree": 2, "disagree": 0}, "on_each_pair's_order": {"agree": 1, "disagree": 0}, "mean_difference": -0.006, "mean_absolute_difference_as_percent_of_the_mean_size": 8.4, "mean_absolute_difference_in_changes_between_members_as_percent_of_their_mean_size": 60.6}, "one-shot HSE06 against r²SCAN+rVV10": {"on_each_member's_sign": {"agree": 2, "disagree": 0}, "on_each_pair's_order": {"agree": 1, "disagree": 0}, "mean_difference": -0.034, "mean_absolute_difference_as_percent_of_the_mean_size": 3.2, "mean_absolute_difference_in_changes_between_members_as_percent_of_their_mean_size": 16.8}}}, {"quantity": "the segregation energy from the middle to the second layer, in eV for each atom of the first-named dopant", "methods_and_checks": ["Single points, in VASP unless another code is named, on r²SCAN+rVV10 structures that the learned potential PET-MAD searched, at 0 K with static nuclei. One-shot HSE06 is HSE06's energy and levels on r²SCAN+rVV10's orbitals, without self-consistency. Each member is in the lowest form that was found to keep its phase and its dopants' depth, and their sites in those needn't be alike. r²SCAN+rVV10's segregation energies, against 4 estimated from annealed surfaces (Y in ZrO2 and Al2O3, Ca in MgO and Mg in Al2O3): 143% off on average (our mark is 50%), and 3 are too large in size; 4 of 4 have the right sign. This missed our marks. Their trends across dopants, and the solution energies, are unchecked. A search with twice the effort, from another seed, found a lower form, by over 0.05 eV a cell, in 3 of 35 of the dopants' depths that keep their phase. The largest gain was 1.05 eV a cell, or 70% of their mean solution energy."], "members": [{"member": "bare", "r²SCAN+rVV10": -0.241, "r²SCAN": -0.232, "PBEsol": -0.21, "LDA": -0.205, "one-shot HSE06": -0.226}, {"member": "2 × (H2O taken up) on each face", "r²SCAN+rVV10": -0.093, "r²SCAN": -0.062, "PBEsol": -0.104, "LDA": -0.163, "one-shot HSE06": -0.064}], "agreement": {"margin": 0.03, "all methods": {"on_each_member's_sign": {"agree": 2, "disagree": 0}, "on_each_pair's_order": {"agree": 1, "disagree": 0}}, "r²SCAN against r²SCAN+rVV10": {"on_each_member's_sign": {"agree": 2, "disagree": 0}, "on_each_pair's_order": {"agree": 1, "disagree": 0}, "mean_difference": 0.02, "mean_absolute_difference_as_percent_of_the_mean_size": 12.0, "mean_absolute_difference_in_changes_between_members_as_percent_of_their_mean_size": 14.9}, "PBEsol against r²SCAN+rVV10": {"on_each_member's_sign": {"agree": 2, "disagree": 0}, "on_each_pair's_order": {"agree": 1, "disagree": 0}, "mean_difference": 0.01, "mean_absolute_difference_as_percent_of_the_mean_size": 12.6, "mean_absolute_difference_in_changes_between_members_as_percent_of_their_mean_size": 28.4}, "LDA against r²SCAN+rVV10": {"on_each_member's_sign": {"agree": 2, "disagree": 0}, "on_each_pair's_order": {"agree": 1, "disagree": 0}, "mean_difference": -0.017, "mean_absolute_difference_as_percent_of_the_mean_size": 31.7, "mean_absolute_difference_in_changes_between_members_as_percent_of_their_mean_size": 71.6}, "one-shot HSE06 against r²SCAN+rVV10": {"on_each_member's_sign": {"agree": 2, "disagree": 0}, "on_each_pair's_order": {"agree": 1, "disagree": 0}, "mean_difference": 0.022, "mean_absolute_difference_as_percent_of_the_mean_size": 13.2, "mean_absolute_difference_in_changes_between_members_as_percent_of_their_mean_size": 9.5}}}, {"quantity": "the segregation energy from the second to the top layer, in eV for each atom of the first-named dopant", "methods_and_checks": ["Single points, in VASP unless another code is named, on r²SCAN+rVV10 structures that the learned potential PET-MAD searched, at 0 K with static nuclei. One-shot HSE06 is HSE06's energy and levels on r²SCAN+rVV10's orbitals, without self-consistency. Each member is in the lowest form that was found to keep its phase and its dopants' depth, and their sites in those needn't be alike. r²SCAN+rVV10's segregation energies, against 4 estimated from annealed surfaces (Y in ZrO2 and Al2O3, Ca in MgO and Mg in Al2O3): 143% off on average (our mark is 50%), and 3 are too large in size; 4 of 4 have the right sign. This missed our marks. Their trends across dopants, and the solution energies, are unchecked. A search with twice the effort, from another seed, found a lower form, by over 0.05 eV a cell, in 3 of 35 of the dopants' depths that keep their phase. The largest gain was 1.05 eV a cell, or 70% of their mean solution energy."], "members": [{"member": "bare", "r²SCAN+rVV10": -0.981, "r²SCAN": -0.991, "PBEsol": -0.916, "LDA": -0.934, "one-shot HSE06": -1.057}, {"member": "2 × (H2O taken up) on each face", "r²SCAN+rVV10": -0.834, "r²SCAN": -0.845, "PBEsol": -0.806, "LDA": -0.859, "one-shot HSE06": -0.871}], "agreement": {"margin": 0.03, "all methods": {"on_each_member's_sign": {"agree": 2, "disagree": 0}, "on_each_pair's_order": {"agree": 1, "disagree": 0}}, "r²SCAN against r²SCAN+rVV10": {"on_each_member's_sign": {"agree": 2, "disagree": 0}, "on_each_pair's_order": {"agree": 1, "disagree": 0}, "mean_difference": -0.0105, "mean_absolute_difference_as_percent_of_the_mean_size": 1.2, "mean_absolute_difference_in_changes_between_members_as_percent_of_their_mean_size": 0.7}, "PBEsol against r²SCAN+rVV10": {"on_each_member's_sign": {"agree": 2, "disagree": 0}, "on_each_pair's_order": {"agree": 1, "disagree": 0}, "mean_difference": 0.0465, "mean_absolute_difference_as_percent_of_the_mean_size": 5.1, "mean_absolute_difference_in_changes_between_members_as_percent_of_their_mean_size": 25.2}, "LDA against r²SCAN+rVV10": {"on_each_member's_sign": {"agree": 2, "disagree": 0}, "on_each_pair's_order": {"agree": 1, "disagree": 0}, "mean_difference": 0.011, "mean_absolute_difference_as_percent_of_the_mean_size": 4.0, "mean_absolute_difference_in_changes_between_members_as_percent_of_their_mean_size": 49.0}, "one-shot HSE06 against r²SCAN+rVV10": {"on_each_member's_sign": {"agree": 2, "disagree": 0}, "on_each_pair's_order": {"agree": 1, "disagree": 0}, "mean_difference": -0.0565, "mean_absolute_difference_as_percent_of_the_mean_size": 6.2, "mean_absolute_difference_in_changes_between_members_as_percent_of_their_mean_size": 26.5}}}, {"quantity": "the solution energy in the middle, against the dopants' and the host's own compounds and free H2O at 0 K, in eV for each atom of the first-named dopant", "methods_and_checks": ["Single points, in VASP unless another code is named, on r²SCAN+rVV10 structures that the learned potential PET-MAD searched, at 0 K with static nuclei. One-shot HSE06 is HSE06's energy and levels on r²SCAN+rVV10's orbitals, without self-consistency. Each member is in the lowest form that was found to keep its phase and its dopants' depth, and their sites in those needn't be alike. r²SCAN+rVV10's segregation energies, against 4 estimated from annealed surfaces (Y in ZrO2 and Al2O3, Ca in MgO and Mg in Al2O3): 143% off on average (our mark is 50%), and 3 are too large in size; 4 of 4 have the right sign. This missed our marks. Their trends across dopants, and the solution energies, are unchecked. A search with twice the effort, from another seed, found a lower form, by over 0.05 eV a cell, in 3 of 35 of the dopants' depths that keep their phase. The largest gain was 1.05 eV a cell, or 70% of their mean solution energy."], "members": [{"member": "bare", "r²SCAN+rVV10": 1.102, "r²SCAN": 1.117, "PBEsol": 1.055, "LDA": 0.979, "one-shot HSE06": 1.217}, {"member": "2 × (H2O taken up) on each face", "r²SCAN+rVV10": 1.05, "r²SCAN": 1.076, "PBEsol": 1.006, "LDA": 0.923, "one-shot HSE06": 1.2}], "agreement": {"margin": 0.03, "all methods": {"on_each_member's_sign": {"agree": 2, "disagree": 0}, "on_each_pair's_order": {"agree": 0, "disagree": 0, "too_close_to_tell": 1}}, "r²SCAN against r²SCAN+rVV10": {"on_each_member's_sign": {"agree": 2, "disagree": 0}, "on_each_pair's_order": {"agree": 1, "disagree": 0}, "mean_difference": 0.0205, "mean_absolute_difference_as_percent_of_the_mean_size": 1.9, "mean_absolute_difference_in_changes_between_members_as_percent_of_their_mean_size": 21.2}, "PBEsol against r²SCAN+rVV10": {"on_each_member's_sign": {"agree": 2, "disagree": 0}, "on_each_pair's_order": {"agree": 1, "disagree": 0}, "mean_difference": -0.0455, "mean_absolute_difference_as_percent_of_the_mean_size": 4.2, "mean_absolute_difference_in_changes_between_members_as_percent_of_their_mean_size": 5.8}, "LDA against r²SCAN+rVV10": {"on_each_member's_sign": {"agree": 2, "disagree": 0}, "on_each_pair's_order": {"agree": 1, "disagree": 0}, "mean_difference": -0.125, "mean_absolute_difference_as_percent_of_the_mean_size": 11.6, "mean_absolute_difference_in_changes_between_members_as_percent_of_their_mean_size": 7.7}, "one-shot HSE06 against r²SCAN+rVV10": {"on_each_member's_sign": {"agree": 2, "disagree": 0}, "on_each_pair's_order": {"agree": 0, "disagree": 0, "too_close_to_tell": 1}, "mean_difference": 0.132, "mean_absolute_difference_as_percent_of_the_mean_size": 12.3, "mean_absolute_difference_in_changes_between_members_as_percent_of_their_mean_size": 67.3}}}, {"quantity": "the solution energy in the top layer, against the dopants' and the host's own compounds and free H2O at 0 K, in eV for each atom of the first-named dopant", "methods_and_checks": ["Single points, in VASP unless another code is named, on r²SCAN+rVV10 structures that the learned potential PET-MAD searched, at 0 K with static nuclei. One-shot HSE06 is HSE06's energy and levels on r²SCAN+rVV10's orbitals, without self-consistency. Each member is in the lowest form that was found to keep its phase and its dopants' depth, and their sites in those needn't be alike. r²SCAN+rVV10's segregation energies, against 4 estimated from annealed surfaces (Y in ZrO2 and Al2O3, Ca in MgO and Mg in Al2O3): 143% off on average (our mark is 50%), and 3 are too large in size; 4 of 4 have the right sign. This missed our marks. Their trends across dopants, and the solution energies, are unchecked. A search with twice the effort, from another seed, found a lower form, by over 0.05 eV a cell, in 3 of 35 of the dopants' depths that keep their phase. The largest gain was 1.05 eV a cell, or 70% of their mean solution energy."], "members": [{"member": "bare", "r²SCAN+rVV10": -0.121, "r²SCAN": -0.105, "PBEsol": -0.071, "LDA": -0.159, "one-shot HSE06": -0.065}, {"member": "2 × (H2O taken up) on each face", "r²SCAN+rVV10": 0.123, "r²SCAN": 0.169, "PBEsol": 0.096, "LDA": -0.099, "one-shot HSE06": 0.265}], "agreement": {"margin": 0.03, "all methods": {"on_each_member's_sign": {"agree": 1, "disagree": 1}, "on_each_pair's_order": {"agree": 1, "disagree": 0}}, "r²SCAN against r²SCAN+rVV10": {"on_each_member's_sign": {"agree": 2, "disagree": 0}, "on_each_pair's_order": {"agree": 1, "disagree": 0}, "mean_difference": 0.031, "mean_absolute_difference_as_percent_of_the_mean_size": 25.4, "mean_absolute_difference_in_changes_between_members_as_percent_of_their_mean_size": 12.3}, "PBEsol against r²SCAN+rVV10": {"on_each_member's_sign": {"agree": 2, "disagree": 0}, "on_each_pair's_order": {"agree": 1, "disagree": 0}, "mean_difference": 0.0115, "mean_absolute_difference_as_percent_of_the_mean_size": 31.6, "mean_absolute_difference_in_changes_between_members_as_percent_of_their_mean_size": 31.6}, "LDA against r²SCAN+rVV10": {"on_each_member's_sign": {"agree": 1, "disagree": 1}, "on_each_pair's_order": {"agree": 1, "disagree": 0}, "mean_difference": -0.13, "mean_absolute_difference_as_percent_of_the_mean_size": 106.6, "mean_absolute_difference_in_changes_between_members_as_percent_of_their_mean_size": 75.4}, "one-shot HSE06 against r²SCAN+rVV10": {"on_each_member's_sign": {"agree": 2, "disagree": 0}, "on_each_pair's_order": {"agree": 1, "disagree": 0}, "mean_difference": 0.099, "mean_absolute_difference_as_percent_of_the_mean_size": 81.1, "mean_absolute_difference_in_changes_between_members_as_percent_of_their_mean_size": 35.2}}}, {"quantity": "the change in the top's vacuum level over the bottom's, with the dopants in the top layer, in eV", "methods_and_checks": [{"for": ["bare"], "about": "Single points, in VASP unless another code is named, on r²SCAN+rVV10 structures that the learned potential PET-MAD searched, at 0 K with static nuclei. One-shot HSE06 is HSE06's energy and levels on r²SCAN+rVV10's orbitals, without self-consistency. Each member is in the lowest form that was found to keep its phase and its dopants' depth, and their sites in those needn't be alike. It hasn't been checked against measurements. A search with twice the effort, from another seed, found a lower form, by over 0.05 eV a cell, in 3 of 35 of the dopants' depths that keep their phase. The largest gain was 1.05 eV a cell, or 70% of their mean solution energy. A doped film often has several nearly tied forms, and which is lowest can change the vacuum's step by 1 eV, or as much as its whole size."}, {"for": ["2 × (H2O taken up) on each face"], "about": "Single points, in VASP unless another code is named, on r²SCAN+rVV10 structures that the learned potential PET-MAD searched, at 0 K with static nuclei. One-shot HSE06 is HSE06's energy and levels on r²SCAN+rVV10's orbitals, without self-consistency. Each member is in the lowest form that was found to keep its phase and its dopants' depth, and their sites in those needn't be alike. It hasn't been checked against measurements. A search with twice the effort, from another seed, found a lower form, by over 0.05 eV a cell, in 3 of 35 of the dopants' depths that keep their phase. The largest gain was 1.05 eV a cell, or 70% of their mean solution energy. With hydrogen on the faces, the levels depend on which of several nearly tied arrangements is lowest. In 33 of our first 94 watered films with several forms, those within 0.1 eV of each other differed by over 0.5 eV in the vacuum's step, and by up to 1.9 eV, or 30% of an ionisation energy. A doped film often has several nearly tied forms, and which is lowest can change the vacuum's step by 1 eV, or as much as its whole size."}], "members": [{"member": "bare", "r²SCAN+rVV10": -0.21, "r²SCAN": -0.21, "PBEsol": -0.22, "LDA": -0.23}, {"member": "2 × (H2O taken up) on each face", "r²SCAN+rVV10": -0.45, "r²SCAN": -0.45, "PBEsol": -0.43, "LDA": -0.44}], "agreement": {"margin": 0.05, "all methods": {"on_each_member's_sign": {"agree": 2, "disagree": 0}, "on_each_pair's_order": {"agree": 1, "disagree": 0}}, "r²SCAN against r²SCAN+rVV10": {"on_each_member's_sign": {"agree": 2, "disagree": 0}, "on_each_pair's_order": {"agree": 1, "disagree": 0}, "mean_difference": 0.0, "mean_absolute_difference_as_percent_of_the_mean_size": 0.0, "mean_absolute_difference_in_changes_between_members_as_percent_of_their_mean_size": 0.0}, "PBEsol against r²SCAN+rVV10": {"on_each_member's_sign": {"agree": 2, "disagree": 0}, "on_each_pair's_order": {"agree": 1, "disagree": 0}, "mean_difference": 0.005, "mean_absolute_difference_as_percent_of_the_mean_size": 4.5, "mean_absolute_difference_in_changes_between_members_as_percent_of_their_mean_size": 12.5}, "LDA against r²SCAN+rVV10": {"on_each_member's_sign": {"agree": 2, "disagree": 0}, "on_each_pair's_order": {"agree": 1, "disagree": 0}, "mean_difference": -0.005, "mean_absolute_difference_as_percent_of_the_mean_size": 4.5, "mean_absolute_difference_in_changes_between_members_as_percent_of_their_mean_size": 12.5}}}]}